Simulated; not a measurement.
{"formula": "Sr4LaO(BO3)3", "space_group": "Cm", "property": "dielectric response", "method": {"name": "r²SCAN perturbation theory, at 0 K", "program": "dft", "known_error": "In our tests against measurements, in r²SCAN, electronic permittivities of main-group and closed-shell compounds were typically 4% too high (65 crystals), and static ones under 20 were 4% off (85, mostly measured at room temperature)."}, "notes": ["The indices and the reflectance, at normal incidence, hold well below the gap and above the vibrations, and the polarisability is by Clausius and Mossotti's relation. A single permittivity is a mean over directions, and the single index and the reflectance follow from the mean electronic permittivity. The principal indices are listed lowest first, and the birefringence is their spread.", "Tensors have x along a and y in the plane of a and b, and a Born tensor is that of the atom at its site's listed position, with a row for each direction of the field. An element's sites are numbered in the structure's order.", "The listed frequencies are harmonic, at Γ and transverse, with each degenerate set given once. Stability away from Γ wasn't calculated.", "The static permittivity is for a cell that keeps its shape, so it leaves out any part from a piezoelectric strain.", "The remaining notes are on the crystal's structure and ground state.", "The gap in r²SCAN is typically 20 to 30% too narrow, by our tests."], "values": {"static_permittivity": 10.4, "electronic_permittivity": 3.0, "ionic_permittivity": 7.44, "refractive_index": 1.73, "principal_refractive_indices": [1.714, 1.736, 1.743], "birefringence": 0.029, "reflectance_below_the_gap": 0.072, "electronic_polarisability_Å3_per_formula_unit": 25.0, "static_permittivity_tensor": [[8.97, 0, 0.15], [0, 11.5, 0], [0.15, 0, 10.8]], "electronic_permittivity_tensor": [[3.01, 0, 0.04], [0, 3.01, 0], [0.04, 0, 2.96]], "born_charges_e": [{"site": "Sr1", "mean": 2.5, "tensor": [[2.59, -0.15, 0.04], [-0.13, 2.39, -0.02], [0.05, -0.06, 2.5]]}, {"site": "Sr2", "mean": 2.43, "tensor": [[2.41, -0.12, 0.03], [-0.11, 2.45, -0.09], [0.02, -0.06, 2.43]]}, {"site": "La", "mean": 3.89, "tensor": [[3.35, 0, -0.39], [0, 3.7, 0], [-0.34, 0, 4.61]]}, {"site": "B1", "mean": 2.07, "tensor": [[2.96, 0, 0.64], [0, 2.84, 0], [0.55, 0, 0.41]]}, {"site": "B2", "mean": 1.9, "tensor": [[2.29, -0.37, 0.59], [-0.5, 2.21, 0.87], [0.58, 0.84, 1.21]]}, {"site": "O1", "mean": -2.46, "tensor": [[-2.41, 0, 0.18], [0, -1.84, 0], [0.16, 0, -3.14]]}, {"site": "O2", "mean": -2.02, "tensor": [[-2.94, 0, -0.22], [0, -1.43, 0], [-0.19, 0, -1.7]]}, {"site": "O3", "mean": -1.86, "tensor": [[-2.05, -0.24, -0.49], [-0.2, -1.74, -0.14], [-0.46, -0.15, -1.8]]}, {"site": "O4", "mean": -1.9, "tensor": [[-2.02, 0.45, -0.15], [0.41, -2.33, 0.11], [-0.14, 0.08, -1.36]]}, {"site": "O5", "mean": -1.88, "tensor": [[-1.62, -0.01, -0.13], [0.03, -2.37, -0.52], [-0.12, -0.53, -1.64]]}, {"site": "O6", "mean": -1.92, "tensor": [[-2.07, 0.27, 0], [0.29, -2.24, -0.22], [-0.03, -0.16, -1.44]]}], "infrared_active_frequencies_cm-1": [51, 71, 82, 85, 92, 98, 101, 116, 132, 149, 158, 162, 177, 187, 192, 198, 207, 207, 216, 225, 225, 229, 251, 252, 262, 272, 275, 275, 287, 300, 307, 345, 418, 578, 580, 584, 595, 601, 610, 743, 756, 757, 918, 920, 921, 1199, 1228, 1245, 1261, 1273, 1313], "permittivity_that_each_adds": [0.03, 0.02, 0.02, 0.22, 0.2, 0.05, 0.32, 0.05, 0.07, 0.53, 0.71, 0.09, 0.26, 0.57, 0.9, 0.19, 0.5, 0.01, 0.15, 0.0, 0.12, 0.13, 0.01, 0.49, 0.24, 0.17, 0.14, 0.24, 0.09, 0.05, 0.34, 0.05, 0.09, 0.01, 0.0, 0.0, 0.01, 0.0, 0.0, 0.01, 0.0, 0.03, 0.0, 0.0, 0.0, 0.11, 0.14, 0.08, 0.0, 0.0, 0.0], "other_optical_frequencies_cm-1": [], "highest_polar_longitudinal_frequency_cm-1": 1323}, "structure": {"cell": {"a": 8.447, "b": 16.645, "c": 3.819, "beta": 101.97}, "sites": [["Sr", "4b", 0, 0.1126, 0], ["Sr", "4b", 0.117, 0.3171, 0.3282], ["La", "2a", 0.3605, 0, 0.6739], ["B", "2a", 0.7344, 0, 0.3733], ["B", "4b", 0.3092, 0.1928, 0.7549], ["O", "2a", 0.1956, 0, 0.0952], ["O", "2a", 0.5665, 0, 0.2866], ["O", "4b", 0.1587, 0.1699, 0.5666], ["O", "4b", 0.3182, 0.4281, 0.417], ["O", "4b", 0.3275, 0.264, 0.9432], ["O", "4b", 0.4427, 0.1442, 0.7507]], "relaxed_in": "r²SCAN", "starting_structure": "a calculated one from the Open Quantum Materials Database"}, "ground_state": {"method": "r²SCAN", "program": "dft", "energy_above_hull_meV_per_atom": 9, "magnetic_order": "none"}, "notes_on_the_results": {"notes": ["Of the 7.44 that the ions add to the mean permittivity, 0.90 comes from the vibration at 192 cm⁻¹ (kinetic energy 53% O and 35% Sr) and 0.71 from that at 158 cm⁻¹ (61% O and 27% Sr). The lowest vibration that adds 0.1 or more is at 85 cm⁻¹ (56% La, 28% Sr and 14% O), and adds 0.22. The polar vibrations' mean frequency, weighted by what each adds and taken over inverse squares, is 171 cm⁻¹. That leaves out those under 85 cm⁻¹, which together add only 0.07.", "The lowest optical vibration's kinetic energy is 45% Sr, 33% O and 21% La, and the highest one's 71% B and 29% O."]}, "run_times": {"this_property": ["r²SCAN DFPT Γ-point phonons, permittivity and Born charges with their ground state (18 atoms, 45 k-points, further k-points of its own for the field's response): 31 s on 16 vCPUs (AMD EPYC)."]}}